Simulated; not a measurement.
{"formula": "Y2PtZn2", "space_group": "C2/m", "property": "relaxed structure and formation energy", "method": {"name": "r²SCAN", "program": "dft", "known_error": "On alloys and other crystals with few anions or none in our tests, it missed measured formation enthalpies by 0.05 eV per atom and volumes by 1.5% on average. Its competing phases and elements may have used any of our builds. Put on one zero, their energies agreed within 0.13 meV per atom in nine of ten, but about one magnetic run in fifty ended in another state."}, "notes": ["A learned potential took the relaxation's first steps, and DFT finished it. No distortion of lower symmetry was looked for, except any that an order of spins or orbitals brings, so the crystal may be unstable against one.", "The values with spin–orbit coupling rest on a further run, with no atom moved. All the others leave it out.", "The hull is built from a list of measured and predicted phases of these elements, in the same method. Most of those were relaxed by a learned potential and then loosely by DFT, which in a few left the potential's cell as it was.", "In our tests the cohesive energies of 22 transition metals missed by 0.4 eV per atom on average, and a compound carries its elements' errors in proportion.", "The states at the Fermi level are averaged over about 0.1 eV.", "A label such as Y1 counts that element's sites, in the structure's order.", "The formation energy is relative to hcp Y (ferromagnetic in r²SCAN, unlike the real metal; the moments lower that metal by about 40 meV per Y atom), fcc Pt and hcp Zn.", "Our list of phases has no other structure of this formula, so none was compared."], "structure": {"cell": {"a": 10.457, "b": 4.023, "c": 10.948, "beta": 112.63}, "sites": [["Y", "4i", 0.0063, 0, 0.3338], ["Y", "4i", 0.1924, 0, 0.1192], ["Pt", "4i", 0.2915, 0, 0.6797], ["Zn", "4i", 0.3459, 0, 0.4509], ["Zn", "4i", 0.4732, 0, 0.1064]], "relaxed_in": "r²SCAN", "before_relaxation": {"source": "a calculated one from the Alexandria database", "space_group": "C2/m", "cell": {"a": 10.511, "b": 4.01, "c": 11.094, "beta": 112.2}, "sites": [["Y", "4i", 0.0032, 0, 0.3322], ["Y", "4i", 0.1919, 0, 0.1189], ["Pt", "4i", 0.2941, 0, 0.6829], ["Zn", "4i", 0.3455, 0, 0.4535], ["Zn", "4i", 0.4701, 0, 0.1056]]}}, "values": {"formation_energy_eV_per_atom": -0.745, "energy_above_hull_meV_per_atom": 67, "cohesive_energy_eV_per_atom": 4.12, "band_gap_eV": 0.0, "states_at_fermi_level_per_eV_per_atom": 0.69, "unenhanced_sommerfeld_coefficient_mJ_per_K2_per_mol_of_atoms": 1.63, "density_g_per_cm3": 7.87, "volume_Å3_per_atom": 21.25, "magnetic_order": "none", "formation_energy_with_spin_orbit_eV_per_atom": -0.739, "band_gap_with_spin_orbit_eV": 0.0, "states_at_fermi_level_with_spin_orbit_per_eV_per_atom": 0.69, "dimensions_of_bonding": 3, "is_polar": false, "nearest_neighbours_Å": {"Pt–Zn": 2.56, "Zn–Zn": 2.6, "Y–Pt": 2.94}, "neighbours": {"Y1": "3 Pt (2 at 2.96 and 1 at 3.06 Å), 7 Zn at 3.03 to 3.28 Å and 4 Y (1 at 3.58, 1 at 3.69 and 2 at 3.80 Å)", "Y2": "2 Pt at 2.94 Å, 6 Zn at 2.99 to 3.36 Å and 6 Y at 3.58 to 3.86 Å", "Pt": "4 Zn (2 at 2.56, 1 at 2.67 and 1 at 2.77 Å) and 5 Y (2 at 2.94, 2 at 2.96 and 1 at 3.06 Å)", "Zn1": "3 Pt (2 at 2.56 and 1 at 2.77 Å), 3 Zn (1 at 2.98 and 2 at 3.30 Å) and 6 Y at 3.03 to 3.36 Å", "Zn2": "1 Zn at 2.60 Å, 1 Pt at 2.67 Å (Zn–Zn–Pt 110°) and 7 Y at 2.99 to 3.14 Å"}, "lowest_mixture_of_other_formulas": [{"formula": "YZn2", "space_group": "Imma", "share_of_atoms": 0.6, "formation_energy_eV_per_atom": -0.453, "structure_is_by_analogy": true}, {"formula": "YPt", "space_group": "Pnma", "share_of_atoms": 0.4, "formation_energy_eV_per_atom": -1.351, "structure_is_from": "the Materials Project"}], "energy_above_that_mixture_meV_per_atom": 67}, "notes_on_the_results": {"notes": ["No lower state came from starting with parallel or opposed spins."]}, "run_times": {"relaxation_and_ground_state": ["The learned potential PET-MAD, first guess at the structure, which DFT may not use (10 atoms): 15 s on 4 vCPUs (AMD EPYC).", "r²SCAN single point, 3 runs (10 atoms): from 12 s (200 k-points, light settings) to 37 s (48 k-points, spin-polarised) on 4 vCPUs, summing to 78 s.", "r²SCAN single point, 9 runs: from 6 s (10 atoms, 180 k-points, spin-polarised, light settings) to 89 s (20 atoms, 100 k-points, spin-polarised, light settings) on 16 vCPUs, summing to 4.5 min.", "r²SCAN relaxation (10 atoms, 200 k-points, 6 steps): 36 s on 16 vCPUs (Intel Xeon).", "r²SCAN single point with band energies (10 atoms, 240 k-points, bands at 282 k-points): 31 s on 16 vCPUs (Intel Xeon).", "r²SCAN single point with density of states (10 atoms, 108 k-points, 864-point k-mesh for the density of states): 18 s on 16 vCPUs (Intel Xeon).", "r²SCAN+SOC single point with density of states (10 atoms, 108 k-points, 864-point k-mesh for the density of states): 24 s on 16 vCPUs (AMD EPYC).", "Together these used 1.8 vCPU-hours."]}}